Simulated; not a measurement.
{"formula": "Ta2Fe3Pt4", "space_group": "C2/m", "property": "magnetic ground state among collinear orders", "method": {"name": "r²SCAN", "program": "dft", "known_error": "On metals of V to Ni other than oxides and halides in our tests, it told rightly whether a magnet has a net moment or is an antiferromagnet in 82 of 96, made strong magnets' net moments 14% too large on average, and gave moments to 13 of 22 that have no magnetic order. Its competing phases and elements may have used any of our builds. Put on one zero, their energies agreed within 0.13 meV per atom in nine of ten, but about one magnetic run in fifty ended in another state."}, "notes": ["The moments are spins alone, and a site's is that within a sphere whose radius is about 0.4 of its atom's shortest bond.", "A label such as Fe1 counts that element's sites, in the structure's order.", "The values with spin–orbit coupling rest on a further run, with no atom moved and the spins started along c. All the others leave it out.", "Moments that are too large can reverse the polarisation's sign, as they do in iron.", "r²SCAN puts the magnetic metals Cr, Fe and Co too low in energy beside many of their compounds, so one that has been made can seem unstable, most of all where that element is among its competing phases.", "In our tests r²SCAN made most magnetic metals' net moments too large, a few by over half. A weak moment can be several times too large, and even a large one may not be real."], "caution": "Some of these results are doubtful; see the notes after them.", "values": {"magnetic_order": "ferromagnetic", "kind_of_order_is_decided_in_this_method": true, "net_moment_μB_per_formula_unit": 8.34, "magnetisation_T": 0.73, "site_moments_μB": {"Ta": -0.3, "Fe1": 2.88, "Fe2": 3.01, "Pt1": 0.16, "Pt2": 0.12}, "spin_polarisation_at_fermi_level_percent": -38, "with_spin_orbit": {"sizes_of_spin_moments_μB": {"Ta": 0.28, "Fe": {"from": 2.88, "to": 3.01}, "Pt": 0.15}, "net_spin_moment_μB_per_formula_unit": 8.41}, "without_it_on_the_same_k_points": {"sizes_of_spin_moments_μB": {"Ta": 0.29, "Fe": {"from": 2.89, "to": 3.02}, "Pt": 0.15}, "net_spin_moment_μB_per_formula_unit": 8.43}, "list_of_orders": [{"order": "parallel spins", "energy_meV_per_magnetic_atom": 0}, {"order": "spins opposed in 1/6 of the Fe2–Fe2 pairs at 2.74 Å and half of the Fe1–Fe2 pairs at 3.94 Å", "energy_meV_per_magnetic_atom": 70}, {"order": "spins opposed in all of the Fe2–Fe2 pairs at 2.74 Å and none of the Fe1–Fe2 pairs at 3.94 Å", "energy_meV_per_magnetic_atom": 89}]}, "structure": {"cell": {"a": 8.802, "b": 3.84, "c": 8.256, "beta": 108.52}, "sites": [["Ta", "4i", 0.3324, 0, 0.7769], ["Fe", "2a", 0, 0, 0], ["Fe", "4i", 0.3366, 0, 0.4477], ["Pt", "4i", 0.0072, 0, 0.3356], ["Pt", "4i", 0.3336, 0, 0.1123]], "relaxed_in": "r²SCAN", "starting_structure": "a calculated one from the Alexandria database"}, "ground_state": {"method": "r²SCAN", "program": "dft", "energy_above_hull_meV_per_atom": 68}, "notes_on_the_results": {"notes": ["By their coarse meshes of k-points, the list's energies can be several meV off.", "The polarisation is averaged over about 0.1 eV, and is negative since it favours the minority spin.", "The opposed moments on Ta are too small to count in the order's name, and over 0.5 μB they would make it ferrimagnetic.", "This is the lowest state found from 16 collinear starts. The list's distances and energies, per Fe, are from rougher runs with fewer k-points, on the structure relaxed from parallel spins. With the two compared states relaxed and with the full k-points, the best other state (spins opposed in all of the Fe2–Fe2 pairs at 2.74 Å and none of Fe1–Fe2 at 3.94 Å) lies 68 meV per Fe higher. The list leaves out further states, from +104 up."]}}